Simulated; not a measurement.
{"formula": "CaMoO4", "space_group": "C2/m", "property": "phonon spectrum", "method": {"name": "harmonic phonons by finite displacements in r²SCAN", "program": "Our DFT code for the forces and phonopy 4.13 for the interpolation, with our own scripts for the force constants and sums", "known_error": "In our tests of r²SCAN, 11 of 136 crystals with a measured structure had an imaginary mode, and in 7 crystals whose lowest mode was at 20i to 73i cm⁻¹, VASP's lay within 9 cm⁻¹ of it."}, "notes": ["The force constants are from frozen waves at 6 distinct wavevectors, on a superlattice that is at least 14 Å across.", "The LO–TO splitting is from Born charges and ε∞ found by perturbation theory in our DFT code with r²SCAN.", "The optical frequencies at Γ are without the shift of the longitudinal modes.", "The zone's boundary is listed only where a wave doubles the cell.", "The dispersion's lines are in the reciprocal axes of the conventional cell, and run from Γ up to the wave that doubles the primitive cell. A point with * is interpolated, which is least sure for the lowest branches, and can make a real mode imaginary. At ζ = 0 the longitudinal modes have their shift for that direction.", "A negative frequency is an imaginary one.", "Wavevectors q are in the reciprocal axes of the conventional cell.", "The remaining notes are on the crystal's structure and ground state.", "In a wide-gap oxide of Ti, V, Nb, Ta, Mo or W, the gap in r²SCAN is typically 0 to 15% below the measured edge of absorption, by our tests."], "caution": "Some of these results are doubtful; see the notes after them.", "values": {"has_imaginary_modes": true, "most_imaginary_frequency_cm-1": -38, "most_imaginary_at": "q = (1, 0, 0)", "highest_frequency_cm-1": 997, "optical_frequencies_at_gamma_cm-1": [-7, 37, 49, 52, 53, 59, 73, 79, 79, 81, 103, 110, 117, 130, 135, 136, 137, 139, 144, 147, 161, 226, 233, 236, 245, 248, 249, 250, 257, 263, 266, 273, 274, 288, 290, 291, 296, 298, 304, 317, 331, 334, 339, 342, 348, 348, 354, 358, 361, 376, 386, 392, 397, 735, 758, 776, 809, 811, 838, 867, 882, 899, 904, 917, 918, 950, 955, 969, 969], "highest_longitudinal_frequency_at_gamma_cm-1": 997, "frequencies_at_zone_boundary_cm-1": {"q = (1, 0, 0)": [-38, 45, 56, 62, 64, 69, 72, 73, 86, 92, 94, 108, 108, 122, 125, 128, 149, 158, 162, 165, 167, 183, 184, 187, 188, 202, 211, 219, 231, 234, 237, 251, 261, 267, 275, 278, 298, 305, 308, 309, 313, 319, 321, 322, 323, 324, 329, 341, 347, 359, 363, 369, 377, 386, 390, 399, 737, 776, 781, 808, 810, 858, 867, 873, 880, 909, 942, 944, 953, 969, 969, 997], "q = (1, 0, 1/2)": [-37, 25, 44, 60, 61, 72, 81, 83, 85, 103, 104, 116, 126, 139, 141, 149, 154, 156, 162, 175, 177, 180, 184, 192, 203, 208, 209, 221, 225, 233, 243, 244, 249, 258, 273, 275, 295, 303, 303, 306, 309, 310, 321, 324, 336, 340, 348, 348, 351, 357, 365, 370, 374, 380, 381, 389, 742, 753, 786, 803, 840, 841, 866, 872, 891, 896, 944, 945, 950, 967, 978, 992], "q = (0, 0, 1/2)": [25, 31, 35, 43, 43, 52, 54, 58, 69, 80, 87, 94, 97, 103, 105, 115, 127, 134, 143, 144, 182, 188, 198, 205, 215, 221, 222, 230, 244, 246, 247, 255, 261, 261, 264, 270, 290, 293, 296, 302, 305, 313, 322, 322, 326, 332, 337, 339, 356, 358, 363, 365, 369, 383, 392, 415, 753, 761, 787, 804, 823, 835, 876, 885, 891, 917, 919, 950, 956, 960, 972, 978], "q = (1/2, 1/2, 1/2)": [26, 43, 48, 52, 58, 61, 65, 68, 79, 81, 88, 101, 109, 110, 122, 132, 154, 156, 159, 165, 172, 176, 191, 199, 211, 215, 226, 231, 231, 237, 241, 252, 259, 260, 264, 270, 294, 302, 304, 304, 309, 313, 317, 325, 329, 334, 339, 342, 355, 356, 360, 367, 371, 379, 394, 396, 750, 750, 799, 816, 820, 840, 869, 880, 884, 898, 939, 942, 958, 964, 976, 986], "q = (1/2, 1/2, 0)": [26, 39, 39, 40, 50, 55, 59, 71, 74, 82, 86, 95, 102, 110, 110, 123, 132, 132, 148, 148, 168, 171, 176, 182, 205, 208, 227, 228, 240, 248, 253, 255, 261, 268, 274, 277, 291, 294, 296, 305, 308, 313, 318, 320, 324, 328, 343, 346, 355, 355, 362, 363, 381, 382, 393, 411, 748, 758, 777, 806, 833, 841, 866, 884, 893, 903, 917, 944, 959, 965, 974, 995]}, "dispersion_cm-1": {"(ζ, 0, 0)": {"ζ = 0": [-7, 0, 0, 0, 37, 49, 52, 53, 59, 73, 79, 79, 81, 103, 110, 117, 130, 135, 136, 139, 141, 144, 147, 161, 226, 236, 245, 247, 248, 249, 255, 257, 263, 269, 274, 288, 289, 290, 293, 296, 298, 309, 317, 331, 334, 339, 342, 349, 353, 354, 361, 364, 376, 386, 397, 409, 758, 758, 776, 811, 818, 838, 867, 886, 899, 904, 917, 950, 955, 957, 969, 994], "ζ = 1/2*": [22, 26, 42, 51, 60, 63, 70, 72, 74, 81, 85, 98, 105, 108, 115, 126, 127, 136, 140, 144, 150, 160, 163, 170, 214, 226, 228, 230, 245, 248, 249, 254, 263, 272, 273, 282, 292, 295, 299, 300, 304, 314, 319, 324, 326, 336, 338, 349, 352, 354, 361, 365, 378, 384, 391, 406, 746, 771, 776, 811, 811, 852, 866, 884, 884, 905, 933, 946, 951, 965, 969, 996], "ζ = 1": [-38, 45, 56, 62, 64, 69, 72, 73, 86, 92, 94, 108, 108, 122, 125, 128, 149, 158, 162, 165, 167, 183, 184, 187, 188, 202, 211, 219, 231, 234, 237, 251, 261, 267, 275, 278, 298, 305, 308, 309, 313, 319, 321, 322, 323, 324, 329, 341, 347, 359, 363, 369, 377, 386, 390, 399, 737, 776, 781, 808, 810, 858, 867, 873, 880, 909, 942, 944, 953, 969, 969, 997]}, "(0, ζ, 0)": {"ζ = 0": [-7, 0, 0, 0, 37, 49, 52, 53, 59, 73, 79, 79, 81, 103, 110, 117, 130, 136, 137, 139, 141, 145, 147, 161, 226, 233, 244, 245, 249, 250, 257, 263, 266, 273, 274, 279, 289, 291, 293, 296, 298, 304, 317, 331, 336, 339, 342, 348, 349, 356, 359, 361, 376, 392, 397, 415, 735, 758, 776, 809, 830, 838, 867, 882, 899, 904, 918, 940, 955, 969, 969, 997], "ζ = 1/2*": [18, 37, 40, 57, 61, 64, 65, 71, 81, 85, 90, 92, 101, 105, 112, 118, 130, 141, 143, 146, 149, 161, 168, 170, 214, 225, 230, 231, 236, 240, 250, 259, 264, 269, 274, 282, 294, 297, 299, 304, 305, 308, 318, 321, 331, 336, 337, 342, 351, 359, 360, 365, 381, 386, 394, 406, 735, 767, 777, 808, 827, 844, 866, 882, 886, 904, 932, 944, 954, 968, 969, 997], "ζ = 1": [-38, 45, 56, 62, 64, 69, 72, 73, 86, 92, 94, 108, 108, 122, 125, 128, 149, 158, 162, 165, 167, 183, 184, 187, 188, 202, 211, 219, 231, 234, 237, 251, 261, 267, 275, 278, 298, 305, 308, 309, 313, 319, 321, 322, 323, 324, 329, 341, 347, 359, 363, 369, 377, 386, 390, 399, 737, 776, 781, 808, 810, 858, 867, 873, 880, 909, 942, 944, 953, 969, 969, 997]}, "(0, 0, ζ)": {"ζ = 0": [-7, 0, 0, 0, 37, 49, 52, 53, 59, 73, 79, 79, 81, 103, 110, 117, 130, 135, 136, 139, 144, 147, 148, 163, 226, 233, 236, 245, 248, 249, 257, 258, 263, 270, 274, 288, 288, 289, 296, 298, 299, 304, 317, 331, 334, 339, 342, 349, 351, 354, 361, 361, 376, 386, 397, 423, 754, 758, 776, 811, 817, 838, 867, 898, 899, 904, 917, 950, 955, 962, 969, 977], "ζ = 1/12*": [-9, 7, 13, 24, 38, 51, 52, 54, 61, 71, 77, 81, 81, 102, 112, 117, 131, 132, 133, 142, 142, 151, 152, 165, 226, 232, 236, 245, 248, 248, 257, 258, 263, 270, 274, 288, 288, 290, 296, 297, 299, 305, 317, 330, 333, 339, 341, 349, 351, 355, 361, 362, 376, 386, 396, 422, 754, 758, 777, 811, 818, 838, 867, 896, 898, 906, 917, 950, 955, 962, 969, 977], "ζ = 1/4*": [13, 22, 29, 38, 49, 53, 59, 61, 67, 70, 79, 83, 89, 98, 114, 116, 126, 127, 139, 143, 158, 167, 168, 179, 227, 229, 232, 239, 246, 247, 256, 257, 261, 267, 272, 280, 290, 290, 295, 296, 301, 309, 319, 328, 329, 336, 339, 346, 353, 356, 363, 363, 373, 385, 394, 419, 753, 760, 781, 808, 819, 838, 871, 889, 895, 913, 918, 950, 955, 961, 970, 977], "ζ = 1/2": [25, 31, 35, 43, 43, 52, 54, 58, 69, 80, 87, 94, 97, 103, 105, 115, 127, 134, 143, 144, 182, 188, 198, 205, 215, 221, 222, 230, 244, 246, 247, 255, 261, 261, 264, 270, 290, 293, 296, 302, 305, 313, 322, 322, 326, 332, 337, 339, 356, 358, 363, 365, 369, 383, 392, 415, 753, 761, 787, 804, 823, 835, 876, 885, 891, 917, 919, 950, 956, 960, 972, 978]}}, "density_of_states": {"bin_width_cm-1": 50, "percent_of_modes": [4, 12, 10, 7, 10, 11, 13, 10, 1, 0, 0, 0, 0, 0, 1, 3, 4, 5, 4, 6], "percent_imaginary": 0.4}, "mean_frequency_cm-1": null, "zero_point_energy_meV_per_atom": null, "vibrational_entropy_J_per_K_mol_atoms": null, "isochoric_heat_capacity_J_per_K_mol_atoms": null}, "measured": ["Measured on CaMoO4 (I41/a): highest zone-centre phonon 877 cm⁻¹ (Raman spectroscopy).", "Measured on CaMoO4 (I41/a): highest zone-centre phonon 879 cm⁻¹ (spontaneous Raman)."], "structure": {"cell": {"a": 10.997, "b": 10.059, "c": 7.465, "beta": 103.58}, "sites": [["Ca", "4g", 0, 0.1879, 0], ["Ca", "4i", 0.2117, 0, 0.3663], ["Mo", "4h", 0, 0.25, 0.5], ["Mo", "4i", 0.2684, 0, 0.9029], ["O", "4i", 0.1453, 0, 0.0316], ["O", "4i", 0.202, 0, 0.6658], ["O", "8j", 0.0445, 0.1551, 0.3218], ["O", "8j", 0.1272, 0.3491, 0.6037], ["O", "8j", 0.1418, 0.3566, 0.0397]], "relaxed_in": "r²SCAN", "starting_structure": "a guess, made by putting other elements into another crystal's structure, and relaxing or resizing it with learned potentials"}, "ground_state": {"method": "r²SCAN", "program": "our DFT code", "energy_above_hull_meV_per_atom": 70, "magnetic_order": "none"}, "notes_on_the_results": {"notes": ["There are imaginary modes at 3 of the 6 wavevectors that were calculated. The lowest calculated mode is 38i cm⁻¹ at the zone-boundary point q = (1, 0, 0). It has 88% of its kinetic energy on O and 11% on Mo. O moves furthest. So the crystal would distort at 0 K, unless zero-point motion prevents it. Heat can make such a structure stable, which harmonic phonons can't show.", "The sums over the modes don't count as values, since they need every mode to be real. With every imaginary mode, which is 0.4% of all, taken as a real one of the same size, the sums over the zone give a mean frequency of 365 cm⁻¹, a zero-point energy of 67.9 meV per atom, and at 298 K an entropy of 23.6 and a heat capacity of 18.9 J/(K·mol of atoms). The lowest gap in the spectrum runs from 431 to 735 cm⁻¹.", "The remaining notes are on the crystal's structure and ground state.", "The crystal lies 70 meV per atom above another structure of this formula, a measured one (COD 1570754) in space group I4_1/a."]}, "run_times": {"this_property": ["Our DFT code, r²SCAN single point (24 atoms, 32 k-points): 31 s on 4 vCPUs (AMD EPYC).", "Our DFT code, r²SCAN single point, 176 runs: from 7 s (24 atoms, 32 k-points) to 43 s (48 atoms, 16 k-points) on 16 vCPUs (AMD EPYC), summing to 62 min.", "Our DFT code, r²SCAN DFPT permittivity and Born charges with their ground state (24 atoms, 24 k-points, further k-points of its own for the field's response): 18 s on 16 vCPUs (AMD EPYC).", "phonopy, phonon spectrum and thermal properties from given force constants (24 atoms): 5 s on 4 vCPUs (AMD EPYC).", "phonopy, phonon density of states from given force constants (24 atoms): 3 s on 4 vCPUs (AMD EPYC).", "phonopy, phonon dispersion from given force constants (24 atoms): 1 s on 4 vCPUs (AMD EPYC).", "Together these used 17 vCPU-hours."]}}